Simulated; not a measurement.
{"formula": "Y2Sc5Zr", "space_group": "Pbam", "property": "relaxed structure and formation energy", "method": {"name": "r²SCAN", "program": "dft", "known_error": "On alloys and other crystals with few anions or none in our tests, it missed measured formation enthalpies by 0.05 eV per atom and volumes by 1.5% on average. Its competing phases and elements may have used any of our builds. Put on one zero, their energies agreed within 0.13 meV per atom in nine of ten, but about one magnetic run in fifty ended in another state."}, "notes": ["A learned potential took the relaxation's first steps, and DFT finished it. No distortion of lower symmetry was looked for, except any that an order of spins or orbitals brings, so the crystal may be unstable against one.", "The hull is built from a list of measured and predicted phases of these elements, in the same method. Most of those were relaxed by a learned potential and then loosely by DFT, which in a few left the potential's cell as it was.", "In our tests the cohesive energies of 22 transition metals missed by 0.4 eV per atom on average, and a compound carries its elements' errors in proportion.", "The states at the Fermi level are averaged over about 0.1 eV.", "A label such as Sc1 counts that element's sites, in the structure's order.", "The formation energy is relative to hcp Y (ferromagnetic in r²SCAN, unlike the real metal; the moments lower that metal by about 40 meV per Y atom), hcp Sc (ferromagnetic in r²SCAN, unlike the real metal; the moments lower that metal by about 40 meV per Sc atom) and ω-Zr (lower in r²SCAN than its usual form).", "Our list of phases has no other structure of this formula, so none was compared."], "caution": "Some of these results are doubtful; see the notes after them.", "values": {"formation_energy_eV_per_atom": 0.108, "energy_above_hull_meV_per_atom": 111, "cohesive_energy_eV_per_atom": 4.15, "band_gap_eV": 0.0, "states_at_fermi_level_per_eV_per_atom": 1.29, "unenhanced_sommerfeld_coefficient_mJ_per_K2_per_mol_of_atoms": 3.03, "density_g_per_cm3": 3.84, "volume_Å3_per_atom": 26.67, "magnetic_order": "antiferromagnetic", "kind_of_order_is_decided_in_this_method": false, "net_moment_μB_per_formula_unit": 0.0, "dimensions_of_bonding": 3, "is_polar": false, "nearest_neighbours_Å": {"Y–Sc": 3.26, "Sc–Zr": 3.28}, "neighbours": {"Y": "10 Sc at 3.26 to 3.43 Å and 2 Zr at 3.33 Å [cuboctahedron]", "Sc1": "4 Y at 3.35 Å, 2 Zr at 3.35 Å and 6 Sc (4 at 3.37 and 2 at 3.41 Å) [cuboctahedron]", "Sc2": "4 Y at 3.26 to 3.43 Å, 2 Zr at 3.31 Å and 6 Sc (2 at 3.32, 2 at 3.37 and 2 at 3.43 Å) [cuboctahedron]", "Sc3": "1 Zr at 3.28 Å, 7 Sc at 3.32 to 3.43 Å and 4 Y (2 at 3.33 and 2 at 3.43 Å) [cuboctahedron]", "Zr": "8 Sc (2 at 3.28, 4 at 3.31 and 2 at 3.35 Å) and 4 Y at 3.33 Å [cuboctahedron]"}, "lowest_mixture_of_other_formulas": [{"formula": "Sc", "share_of_atoms": 0.609}, {"formula": "Y", "share_of_atoms": 0.25}, {"formula": "ScZr8", "space_group": "P6/mmm", "share_of_atoms": 0.141, "formation_energy_eV_per_atom": -0.02, "structure_is_by_analogy": true}], "energy_above_that_mixture_meV_per_atom": 111}, "structure": {"cell": {"a": 6.701, "b": 13.369, "c": 4.763}, "sites": [["Y", "4g", 0.2471, 0.3782, 0], ["Sc", "2b", 0, 0, 0.5], ["Sc", "4g", 0.2416, 0.6224, 0], ["Sc", "4h", 0.0019, 0.255, 0.5], ["Zr", "2d", 0, 0.5, 0.5]], "relaxed_in": "r²SCAN", "before_relaxation": {"source": "a calculated one from the Alexandria database", "space_group": "Pbam", "cell": {"a": 6.654, "b": 13.316, "c": 4.692}, "sites": [["Y", "4g", 0.2474, 0.3772, 0], ["Sc", "2b", 0, 0, 0.5], ["Sc", "4g", 0.2424, 0.6213, 0], ["Sc", "4h", 0.0017, 0.2544, 0.5], ["Zr", "2d", 0, 0.5, 0.5]]}}, "notes_on_the_results": {"notes": ["The magnetic order is undecided, since the lowest states are too close to rank with confidence. DFT often gives a metal weak moments that the real one lacks, so this one's may not be real."]}, "run_times": {"relaxation_and_ground_state": ["The learned potential PET-MAD, first guess at the structure, which DFT may not use (16 atoms): 11 s on 4 vCPUs (AMD EPYC).", "r²SCAN single point, 2 runs (16 atoms): 30 s (96 k-points, light settings) and 47 s (24 k-points, spin-polarised) on 4 vCPUs (Intel Xeon).", "r²SCAN single point, 49 runs (spin-polarised): from 14 s (16 atoms, 96 k-points, light settings) to 6.0 min (32 atoms, 48 k-points, light settings) on 16 vCPUs, summing to 45 min.", "r²SCAN relaxation, 3 runs (16 atoms, 96 k-points, spin-polarised): from 54 s (5 steps) to 86 s (4 steps) on 16 vCPUs (AMD EPYC), summing to 3.3 min.", "r²SCAN single point, 9 runs (spin-polarised, light settings): from 28 s (16 atoms, 96 k-points) to 4.9 min (32 atoms, 48 k-points) on 16 vCPUs, summing to 31 min.", "r²SCAN single point with band energies (16 atoms, 216 k-points, bands at 107 k-points, spin-polarised): 83 s on 16 vCPUs (AMD EPYC).", "Together these used 22 vCPU-hours."]}}